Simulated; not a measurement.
{"material": "amorphous Ge₄₄S₅₆", "family": "infrared chalcogenide glasses", "design": {"base": "S", "second": "Ge", "second_percent": 44, "third": null, "third_percent": 0, "fourth": null, "fourth_percent": 0}, "nominal_atomic_percent": {"Ge": 44.0, "S": 56.0}, "method": "One cell of this glass, which learned potentials quenched from the melt and DFT then relaxed. One cell's values scatter about the glass's. The melts were cooled under a load, which was chosen to bring six trial glasses near their measured densities. So fast a quench leaves more disorder than a real glass has, and the composition may really crystallise or unmix. VASP then calculated the cells in r²SCAN+rVV10 at one k-point, without spin. A cell counts as relaxed if no force is over 0.15 eV/Å. A learned potential proposes how the ions follow a strain or a field, and directions in which it slides are pinned. That can leave one cell's modulus a fifth too high. The moduli are Voigt's averages, an upper bound. Neighbours are counted within 0.4 Å of the sum of their covalent radii but not across four-membered rings, and their means are over the atoms. The mean bond length averages each kind of bond's median. The formation energy is from the elements' crystals and molecules, whose runs had their own cutoff and k-meshes, with no correction. The electrons' responses are plain r²SCAN's. The spectrum is of independent electrons on a finer mesh, with the empty bands raised by HSE06's shift. Tauc's line is fitted where α is 100,000 to 400,000 per cm. The index is at 1550 nm, from that spectrum alone. The index leaves out the defects' absorption, below the Tauc gap or under 0.25 eV in r²SCAN. A nearly gapless cell's index can be a fifth from the others'.", "check_against_measurements": {"summary": "Against measurements on chalcogenide films and glasses, this method's mean error, and its root-mean-square error in a change, were: density 3% low and 4% (32 cases, and 1 with no value); Young's modulus 14% low and 20% (32 cases); index 7% high and 11% (18 cases); dielectric constant κ 4% high and 24% (8 cases, and 2 with no value); Tauc gap 22% low and 29% (27 cases). Over amorphous materials of all sorts, they were 1% high and 2% for 50 bond lengths, and 1% high and 13% for 53 coordination numbers. Between like materials the Tauc gap did no better than predicting no change. There were too few cases to judge dielectric constant κ. No formation energy or thermal conductivity was compared.", "properties": {"density": {"bar": "met", "least_change_taken_as_resolved": "10%"}, "Young's modulus": {"bar": "missed, with an error in a change of 20%, against a bar of 13% and 44% for predicting no change", "least_change_taken_as_resolved": "22%"}, "refractive index": {"bar": "missed, with an error in a change of 11%, against a bar of 3.5% and 22% for predicting no change", "least_change_taken_as_resolved": "13%"}, "mean bond length": {"bar": "missed, with an error in a change of 2.7% among films, against a bar of 2% and 22% for predicting no change", "least_change_taken_as_resolved": "4%"}, "mean coordination number": {"bar": "missed, with an error in a change of 13% (15% among films), against a bar of 10% and 69% for predicting no change", "least_change_taken_as_resolved": "17%"}}, "failed": {"Tauc gap, between like materials": "an error in a change of 29%, against a bar of 9% and 24% for predicting no change"}}, "atoms_in_the_cell": {"Ge": 44, "S": 56}, "density_g_per_cm3": 3.39, "youngs_modulus_gpa": 28.533, "mean_coordination": 2.86, "mean_bond_length_angstrom": 2.332, "formation_energy_ev_per_atom": -0.21, "static_dielectric_constant": 14.401, "refractive_index": 2.718, "tauc_gap_ev": 1.239, "bulk_modulus_gpa": 20.139, "shear_modulus_gpa": 11.288, "electronic_dielectric_constant": 7.234, "hse06_gap_between_levels_at_gamma_ev": 1.497, "failures": [], "structure_from_the_learned_potential": {"cubic_cell_side_angstrom": 13.46, "positions_angstrom": {"Ge": [[6.701, 9.886, 12.427], [12.052, 9.616, 0.449], [12.571, 10.999, 8.489], [1.438, 8.982, 7.819], [0.094, 10.368, 4.019], [12.256, 13.28, 5.725], [7.402, 3.511, 7.588], [6.664, 4.307, 3.297], [0.683, 0.68, 1.135], [11.992, 7.039, 13.378], [8.251, 10.42, 5.841], [7.359, 1.542, 4.696], [11.11, 2.994, 4.264], [9.876, 2.361, 1.44], [6.996, 6.805, 2.666], [8.744, 8.625, 13.145], [3.651, 8.167, 2.188], [1.909, 5.829, 6.513], [12.199, 8.859, 10.513], [3.761, 3.464, 8.329], [4.928, 11.809, 5.344], [2.198, 6.168, 10.626], [9.713, 11.421, 11.85], [4.899, 0.321, 8.412], [8.073, 13.314, 8.61], [8.734, 6.689, 8.67], [5.472, 7.286, 8.754], [1.587, 3.497, 12.608], [1.775, 11.884, 6.722], [3.266, 8.877, 6.088], [3.775, 2.214, 1.421], [2.51, 9.658, 3.86], [5.732, 13.129, 13.096], [9.027, 1.021, 11.967], [4.656, 11.39, 9.955], [7.488, 4.959, 12.862], [13.291, 11.353, 1.767], [3.545, 5.842, 1.221], [4.67, 8.429, 12.415], [9.995, 3.539, 9.808], [10.027, 8.808, 3.389], [9.996, 10.195, 9.114], [11.989, 6.849, 5.512], [12.259, 3.904, 7.21]], "S": [[5.096, 10.009, 6.718], [7.291, 7.102, 10.293], [5.25, 0.597, 1.667], [2.965, 9.066, 0.232], [9.904, 13.316, 10.233], [12.31, 13.391, 2.142], [1.535, 12.185, 0.526], [3.998, 12.399, 11.927], [1.926, 1.85, 2.582], [0.653, 6.157, 4.748], [6.892, 10.879, 10.404], [4.379, 5.173, 9.598], [7.75, 3.343, 9.738], [6.788, 1.152, 11.757], [0.054, 13.096, 7.856], [1.079, 4.107, 10.568], [10.228, 7.704, 11.783], [12.049, 10.831, 11.922], [1.027, 6.757, 8.42], [7.543, 5.662, 7.006], [0.85, 12.538, 4.694], [9.788, 13.166, 0.047], [9.445, 11.836, 7.405], [9.612, 8.44, 7.586], [11.826, 7.574, 3.238], [2.105, 3.66, 6.854], [13.031, 9.566, 6.709], [9.767, 9.905, 1.3], [4.998, 6.141, 12.907], [0.013, 1.965, 12.908], [10.625, 5.611, 9.252], [4.032, 8.711, 10.287], [11.293, 2.27, 8.6], [9.566, 1.376, 3.685], [8.379, 7.613, 4.272], [8.473, 6.649, 0.85], [3.677, 2.689, 12.731], [5.412, 2.784, 6.911], [8.604, 1.834, 6.705], [12.857, 2.164, 5.418], [1.474, 5.22, 0.633], [1.025, 10.229, 9.651], [10.056, 3.052, 12.022], [4.333, 4.154, 2.627], [10.227, 10.641, 4.57], [5.84, 8.685, 2.28], [7.507, 3.527, 1.284], [11.541, 3.771, 2.273], [10.514, 4.623, 5.636], [3.909, 6.703, 6.054], [3.676, 13.438, 6.374], [7.011, 12.493, 4.951], [0.151, 7.656, 11.808], [3.915, 11.38, 3.433], [6.784, 11.419, 0.582], [3.311, 1.612, 9.451]]}}, "structure_relaxed_by_dft": {"cubic_cell_side_angstrom": 13.472, "positions_angstrom": {"Ge": [[7.004, 10.082, 12.22], [12.09, 9.542, 0.565], [12.901, 11.5, 8.985], [1.4, 9.247, 7.83], [0.117, 10.297, 4.138], [12.428, 13.292, 5.928], [7.361, 3.497, 7.468], [6.664, 4.245, 3.29], [0.636, 0.602, 1.072], [12.158, 7.028, 13.303], [8.391, 10.458, 5.965], [7.365, 1.607, 4.473], [11.183, 3.042, 4.247], [9.982, 2.394, 1.393], [7.044, 6.74, 2.693], [8.686, 8.507, 13.264], [3.635, 8.094, 2.175], [1.864, 5.938, 6.624], [11.855, 9.074, 10.524], [3.748, 3.583, 8.381], [5.027, 11.792, 5.27], [1.978, 6.385, 10.719], [9.599, 11.503, 12.098], [5.047, 0.568, 8.186], [8.07, 13.065, 8.625], [8.643, 6.573, 8.697], [5.471, 7.336, 8.828], [1.503, 3.53, 12.622], [1.923, 11.997, 6.696], [3.209, 8.93, 6.073], [3.721, 2.164, 1.357], [2.531, 9.645, 3.81], [5.727, 12.995, 13.108], [8.932, 1.01, 12.012], [4.623, 11.223, 9.717], [7.339, 4.909, 12.889], [13.382, 11.263, 1.869], [3.581, 5.757, 1.286], [4.96, 8.444, 12.593], [9.9, 3.431, 9.776], [10.065, 8.757, 3.422], [9.356, 10.062, 9.283], [11.989, 6.909, 5.451], [12.243, 3.843, 7.258]], "S": [[5.097, 9.996, 6.641], [7.303, 7.088, 10.371], [5.205, 0.555, 1.61], [3.019, 8.963, 0.192], [9.867, 13.195, 10.418], [12.325, 13.301, 2.141], [1.527, 12.126, 0.49], [4.108, 12.227, 11.81], [1.86, 1.833, 2.503], [0.67, 6.232, 4.803], [7.025, 11.023, 9.223], [4.407, 5.21, 9.674], [7.673, 3.242, 9.636], [6.712, 1.004, 11.688], [0.476, 13.426, 7.839], [0.893, 4.265, 10.644], [10.273, 7.675, 11.871], [11.898, 10.869, 12.133], [0.938, 6.961, 8.442], [7.458, 5.662, 6.986], [0.873, 12.525, 4.681], [9.621, 13.302, 0.235], [9.755, 11.68, 7.57], [9.449, 8.36, 7.675], [11.786, 7.423, 3.146], [2.031, 3.764, 6.979], [12.894, 9.993, 7.113], [9.834, 9.822, 1.372], [4.975, 5.939, 12.982], [13.437, 1.93, 12.87], [10.546, 5.507, 9.253], [4.186, 8.725, 10.363], [11.175, 2.143, 8.556], [9.648, 1.432, 3.589], [8.413, 7.568, 4.305], [8.524, 6.487, 0.895], [3.578, 2.645, 12.682], [5.32, 2.799, 6.859], [8.604, 2.058, 6.387], [12.898, 2.212, 5.432], [1.482, 5.249, 0.654], [1.451, 10.425, 9.719], [9.942, 3.055, 12.012], [4.264, 4.047, 2.691], [10.366, 10.539, 4.656], [5.846, 8.598, 2.359], [7.467, 3.441, 1.301], [11.719, 3.715, 2.239], [10.588, 4.704, 5.594], [3.876, 6.749, 6.141], [3.788, 0.029, 6.166], [7.118, 12.537, 5.103], [0.093, 7.865, 11.637], [3.952, 11.378, 3.377], [6.76, 11.346, 0.673], [3.42, 1.674, 9.427]]}}, "run_times": ["melt and quench on a learned NEP in LAMMPS, and an anneal on PET-MAD-S 1.6, 6 runs (100 atoms): 824 to 1,385 s each on 4 vCPUs (AMD EPYC, Intel Xeon).", "r²SCAN+rVV10 relaxation in VASP, 6 runs (100 atoms): 644 to 1,295 s each on 16 vCPUs (AMD EPYC).", "r²SCAN response to a field in VASP, 4 runs (100 atoms): 973 to 3,380 s each on 16 vCPUs (AMD EPYC, Intel Xeon).", "r²SCAN+rVV10 force constants in VASP, 4 runs (100 atoms): 500 to 711 s each on 16 vCPUs (AMD EPYC, Intel Xeon).", "r²SCAN+rVV10 elastic constants in VASP, 6 runs (100 atoms): 624 to 1,193 s each on 16 vCPUs (AMD EPYC, Intel Xeon).", "HSE06 levels in VASP, 4 runs (100 atoms): 107 to 169 s each on 16 vCPUs (AMD EPYC, Intel Xeon).", "r²SCAN optical spectrum in VASP, 4 runs (100 atoms): 321 to 761 s each on 16 vCPUs (AMD EPYC, Intel Xeon)."]}